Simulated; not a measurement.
{"formula": "CuB2O4", "space_group": "I-42d", "property": "band gap", "method": {"name": "HSE06, without phonons or spin–orbit coupling", "program": "dft", "known_error": "In our tests on nine magnetic oxides of copper, HSE06's gap was always wider than the measured one, by 1.4 eV on average."}, "notes": ["The least direct gap is taken within one spin.", "HSE06's band edges were sought on its k-mesh, at points where the ground state's bands lie at or near their edges, and where its own levels pointed to a narrower gap. So a place that symmetry doesn't fix is usually taken from those bands, and is only rough.", "Excitations within a partly filled d shell can absorb light far below this gap.", "Coordinates of k are in the reciprocal axes of the conventional cell.", "The remaining notes are on the crystal's structure and ground state.", "r²SCAN can choose the wrong magnetic order, or give one to a crystal that really has none."], "caution": "The crystal's structure or ground state is in some doubt; see the notes after the results.", "structure": {"cell": {"a": 11.483, "c": 5.626}, "sites": [["Cu", "4a", 0, 0, 0], ["Cu", "8d", 0.4182, 0.25, 0.125], ["B", "8d", 0.9995, 0.25, 0.125], ["B", "16e", 0.1477, 0.6851, 0.4473], ["O", "8d", 0.2528, 0.25, 0.125], ["O", "8d", 0.5837, 0.25, 0.125], ["O", "16e", 0.0697, 0.6588, 0.2448], ["O", "16e", 0.074, 0.1879, 0.2979]], "relaxed_in": "r²SCAN", "starting_structure": "a measured one from the Crystallography Open Database"}, "values": {"band_gap_eV": 3.75, "gap_type": "indirect, but nearly direct", "valence_top_at": "near k = (1, 0, 0.21)", "conduction_bottom_at": "zone-boundary point k = (0.5, 0.5, 0)", "least_direct_gap_eV": 3.76, "least_direct_gap_at": "near k = (1, 0, 0.21)", "sizes_of_the_largest_moments_within_atomic_spheres_μB": {"Cu": 0.77}}, "measured": ["The measured optical gap is about 4 eV, the edge of charge-transfer absorption, at an unstated temperature, taken here to be of the form with space group I-42d (quoted by Molchanova et al., arXiv:1710.03254, 2017).", "A measured optical gap includes the effect of vibrations, which usually narrow it, by as much as 1 eV in the widest gaps. The exciton's binding lowers it too, and only some calculations include that. It can lie above a calculated one where the gap is indirect or forbidden, or where it is read from a Tauc plot, which depends on the kind of transition that is assumed.", "Measured: optical gap 3.8 eV (onset of charge-transfer absorption; weaker crystal-field absorption at 1.35-2.5 eV).", "Measured: optical gap 4.0 eV (roughly, the edge of charge-transfer absorption, at an unstated temperature)."], "ground_state": {"method": "r²SCAN", "program": "dft", "energy_above_hull_meV_per_atom": 0, "band_gap_eV": 1.44, "magnetic_order": "ferrimagnetic", "kind_of_order_is_decided_in_this_method": false}, "notes_on_the_results": {"notes": ["Both edges belong to the majority spin.", "The remaining notes are on the crystal's structure and ground state.", "The magnetic order is undecided, since the lowest states are too close to rank with confidence.", "The gap depends on the order: in r²SCAN and on the same k-points, another state, with opposed spins and no net moment, has a gap that is 0.13 eV wider."]}, "run_times": {"this_property": ["HSE06 single point with band energies (42 atoms, 24 k-points, bands at 3 k-points, spin-polarised): 3.0 min on 16 vCPUs (AMD EPYC)."]}}